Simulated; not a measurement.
{"formula": "Ca", "space_group": "Im-3m", "property": "barrier to an atom's migration", "of": {"atom": "Ca", "mechanism": "vacancy", "path": "the easiest"}, "method": {"name": "r²SCAN in a supercell, on paths from nudged elastic bands in the learned potential PET-MAD", "program": "The DFT code, with UPET 0.3.1 and ASE 3.30 for the paths", "known_error": "For vacancies in eight pure metals in our tests, plain r²SCAN missed measured barriers by 0.12 eV on average."}, "notes": ["The barrier is the least energy, above the lowest form of one isolated vacancy, at which the hops that were found join into an endless path. The energy to make the vacancy, its binding to other defects, and zero-point motion are left out.", "The supercell has 54 atoms and repeats every 13.3 Å, with the crystal's lattice held. The vacancy is neutral, since the crystal is a metal.", "The potential's own figures and the size corrections come from structures that the learned potential PET-MAD relaxed and DFT didn't. The potential was trained on r²SCAN.", "Each energy has its own size correction, for the strain between the defect and its periodic copies, which the potential finds in a cell of 216 atoms.", "The search follows a limited number of forms and hops, and can miss a lower path.", "Fixed settings of the search for hops, unless a run says otherwise: BFGS relaxes the defect's forms to 0.015 eV/Å or for 150 steps, whichever comes first. Each hop is first relaxed halfway along, in up to 5 of the roomiest ways past the atoms in between. Only hops that may bear on a barrier, and a few more, get a band, by one of those ways. Another way gets one only if its middle lies below that band's top, so a lower way can be missed. A band starts with 5 to 9 images between its ends, and has springs of 1 eV/Å² and the improved tangent. FIRE moves it to 0.3 eV/Å or for 25 steps, and then, with its top image climbing and looser limits for the others, to 0.04 eV/Å or for 80 steps. A band that passes a resting place is split there. A top image that hasn't settled is then moved on its own, by BFGS. A hop is given up if its ends relax to other places, if over 0.12 eV/Å is left on its top image, or if an atom jumps over 2.2 Å between images. In a larger cell BFGS relaxes each form and saddle to 0.01 eV/Å or for 110 steps, with a saddle kept from moving along its unstable mode, or along its band if none is found. It counts as lost there if its fastest atom's distance to one of its 4 nearest neighbours changes by over 0.3 Å. Any band still running 120 minutes into the search is stopped, and so is any relaxation at 180 minutes.", "Fixed settings of the denser bands in PET-MAD: up to 12 hops that still have no saddle, and may decide the easiest path or the barrier that was asked for, get such bands from two starts, and keep the lower. Those have 7 to 35 images between their ends, whatever number the run has set, and springs of 5 eV/Å². FIRE moves them whole for up to 250 steps, and only then do their top images climb, by BFGS. They are given up 220 minutes into the search, and in this potential the search's other two limits on time are 180 minutes longer than usual.", "Fixed settings of DFT's correction of a hop: it takes up to 10 quasi-Newton steps, which start from the potential's force constants and move no atom over 0.2 Å. They end once the next is predicted to change the energy by under 0.02 eV, or 0.06 after the last that is allowed, and that change is added. A saddle whose first forces reach 0.15 eV/Å (rms) is also tested by a step off it, if any step is left.", "The remaining notes are on the crystal's structure and ground state.", "A real form can lie above another if it is made at high pressure or temperature. DFT can also misrank two forms, as r²SCAN puts rutile above anatase, and hcp Co above bcc."], "caution": "The crystal's structure or ground state is in some doubt; see the notes after the results.", "structure": {"cell": {"a": 4.426}, "sites": [["Ca", "2a", 0, 0, 0]], "relaxed_in": "r²SCAN", "starting_structure": "a measured one from the Crystallography Open Database"}, "values": {"barrier_eV": 0.16, "path_crosses_the_crystal": "in all three directions", "hops_calculated_in_DFT": [{"between": "two Ca sites", "length_Å": 3.83, "direction": "along ⟨111⟩", "saddle_above_the_lowest_form_eV": 0.16}], "neighbours_of_the_moving_atom": {"at_the_limiting_saddle": "6 Ca at 3.79 Å", "nearest_other_atom_there": "Ca at 4.50 Å", "nearest_Ca_there_had_they_not_moved": "3.67 Å", "nearest_Ca_when_it_is_on_its_lattice_site": "14 at 3.83 to 4.43 Å"}, "size_correction_in_the_barrier_eV": -0.03, "by_the_learned_potential_alone": {"barrier_eV": 0.29, "energies_along_the_limiting_hop_without_size_correction_eV": [0.0, 0.07, 0.19, 0.29, 0.32, 0.29, 0.2, 0.08, 0.0], "limiting_hop_bows_by_Å": 0.0}}, "ground_state": {"method": "r²SCAN", "program": "dft", "energy_above_hull_meV_per_atom": 16, "magnetic_order": "none"}, "notes_on_the_results": {"notes": ["On the potential's vacancy and saddle, r²SCAN found forces of 0.03 eV/Å (rms). Relaxing them in r²SCAN moved atoms by up to 0.08 Å. That took 1 step for the vacancy and 1 step for the saddle.", "Of 2 candidate hops, the potential has a finished band for 1. Those with no finished band include one of 4.43 Å along ⟨100⟩, whose roughly relaxed middle lies at 1.00 eV.", "In the supercell the potential has 0.32 eV for the saddle that limits its own easiest path, and on the same structures, with no atom moved, a second potential, PET-OMat, has 0.20 eV.", "The remaining notes are on the crystal's structure and ground state.", "Another structure of this formula, a measured one (COD 9011033) in space group Fm-3m, lies 16 meV per atom below the crystal."]}, "run_times": {"this_property": ["The learned potential PET-MAD, relaxations and nudged elastic bands for a vacancy's hops, then single points of the smaller cell in PET-OMat (53 atoms, at least 1 path, minima and saddles relaxed again with 215 atoms): 87 s on 16 vCPUs (AMD EPYC).", "The learned potential PET-MAD, finite-difference Hessian to precondition DFT's steps, 2 runs (53 atoms): 43 to 47 s each on 4 vCPUs (AMD EPYC).", "r²SCAN single point, 4 runs (53 atoms, 32 k-points): 24 to 63 s each on 16 vCPUs, summing to 2.5 min.", "Together these used 70 vCPU-minutes."]}}